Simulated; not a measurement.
{"formula": "C26H36NiO4P2", "space_group": "P-1", "property": "orbital make-up of the electronic states", "method": {"name": "r²SCAN+rVV10, with Löwdin's projections of the states", "program": "our DFT code", "known_error": "In our tests on 61 crystals, our DFT code and VASP agreed within 0.05 eV on a centre and 1 point on a share nine times in ten, but another choice of orbitals often changes a share by 10 to 60% of itself, and typically moves a centre by 0.1 eV, or by 0.3 for an early metal's d and 0.7 for a metal's p."}, "notes": ["Our DFT code projects the states on free atoms' orbitals, made orthogonal by Löwdin's method, and our own script averages over energy, so counts and shares are approximate.", "A shell's centre is the mean energy of the middle 80% of its filled states, over all its element's atoms, and its marks are the means around their 10% and 90% points. Its count includes its share of the bonds, so a formally empty shell has one too.", "What a shell has below the lowest energy that is counted, as in the 2s bands of N, O and F, is left out, so its count can be short.", "Energies are from the valence-band top, and states are counted down to −12 eV. A shell may have gaps between its marks, so its centre is a mean and needn't be a level. Weight in a distant band can pull a mark far out, and the centre too.", "The shares of the highest filled and the lowest empty state are means over any states that are degenerate with them. Those within 0.3 eV can differ, since a flatter band nearby can outweigh that state.", "The rest of the states lies in shells that aren't named, such as most elements' outer s, or in no orbital, as between the atoms. Most metals' empty p shells aren't projected on, so their neighbours' counts and shares take in part of that weight.", "The remaining notes are on the crystal's structure and ground state.", "Without a U, the gap in r²SCAN+rVV10 of a compound with moments on an open d shell can be several times too narrow.", "r²SCAN+rVV10 can choose the wrong magnetic order, or give one to a crystal that really has none."], "caution": "The crystal's structure or ground state is in some doubt; see the notes after the results.", "structure": {"cell": {"a": 8.236, "b": 8.718, "c": 9.992, "alpha": 65.94, "beta": 80.19, "gamma": 76}, "sites": [["Ni", "1a", 0, 0, 0], ["H", "2i", 0.0235, 0.7871, 0.7481], ["H", "2i", 0.0606, 0.3332, 0.0768], ["H", "2i", 0.1199, 0.8626, 0.4704], ["H", "2i", 0.1239, 0.5709, 0.8419], ["H", "2i", 0.1535, 0.3539, 0.562], ["H", "2i", 0.1382, 0.5484, 0.1814], ["H", "2i", 0.0616, 0.6574, 0.5499], ["H", "2i", 0.2492, 0.6915, 0.4319], ["H", "2i", 0.2176, 0.1254, 0.4229], ["H", "2i", 0.2743, 0.0621, 0.1948], ["H", "2i", 0.3287, 0.6191, 0.1569], ["H", "2i", 0.314, 0.475, 0.0765], ["H", "2i", 0.365, 0.422, 0.642], ["H", "2i", 0.3107, 0.716, 0.6634], ["H", "2i", 0.37, 0.3681, 0.834], ["H", "2i", 0.4271, 0.2325, 0.4927], ["H", "2i", 0.4749, 0.22, 0.7552], ["H", "2i", 0.4607, 0.8925, 0.9585], ["C", "2i", 0.0283, 0.7986, 0.3161], ["C", "2i", 0.0564, 0.6889, 0.8551], ["C", "2i", 0.1143, 0.2696, 0.671], ["C", "2i", 0.118, 0.7477, 0.4519], ["C", "2i", 0.2097, 0.2391, 0.7868], ["C", "2i", 0.2463, 0.5841, 0.1038], ["C", "2i", 0.3327, 0.1474, 0.3528], ["C", "2i", 0.363, 0.3194, 0.7508], ["C", "2i", 0.3677, 0.7984, 0.8234], ["C", "2i", 0.3642, 0.1119, 0.2258], ["C", "2i", 0.4011, 0.7639, 0.6955], ["C", "2i", 0.4501, 0.209, 0.392], ["C", "2i", 0.4865, 0.8616, 0.8612], ["P", "2i", 0.1746, 0.7702, 0.9412], ["O", "2i", 0.0924, 0.9005, 0.1993], ["O", "2i", 0.1802, 0.148, 0.9208]], "relaxed_in": "r²SCAN+rVV10", "starting_structure": "a measured one from the Crystallography Open Database"}, "values": {"filled_shells": {"Ni 3d": {"electrons_per_atom": 8.4, "centre_eV": -2.12, "lower_mark_eV": -4.7, "upper_mark_eV": -0.8}, "H 1s": {"electrons_per_atom": 0.6, "centre_eV": -6.49, "lower_mark_eV": -9.8, "upper_mark_eV": -4.4}, "C 2p": {"electrons_per_atom": 2.9, "centre_eV": -5.98, "lower_mark_eV": -9.7, "upper_mark_eV": -2.5}, "P 3p": {"electrons_per_atom": 2.6, "centre_eV": -4.38, "lower_mark_eV": -7.8, "upper_mark_eV": -1.2}, "O 2p": {"electrons_per_atom": 4.7, "centre_eV": -4.88, "lower_mark_eV": -8.6, "upper_mark_eV": -1.5}}, "shares_within_0.3_eV_of_the_valence_band_top_percent": {"P 3p": 28, "Ni 3d": 27, "O 2p": 15, "C 2p": 13, "H 1s": 4, "the rest": 13}, "shares_within_0.3_eV_of_the_conduction_band_bottom_percent": {"C 2p": 53, "O 2p": 21, "Ni 3d": 10, "H 1s": 8, "P 3p": 2, "the rest": 6}, "shares_of_the_highest_filled_state_percent": {"P 3p": 29, "Ni 3d": 27, "O 2p": 15, "C 2p": 13, "H 1s": 4, "the rest": 13}, "shares_of_the_lowest_empty_state_percent": {"C 2p": 44, "Ni 3d": 34, "P 3p": 6, "O 2p": 4, "H 1s": 3, "the rest": 7}, "other_spins_edge_below_the_valence_band_top_eV": 0.89, "other_spins_edge_above_the_conduction_band_bottom_eV": 0.01, "top_and_bottom_have_opposite_spins": true}, "ground_state": {"method": "r²SCAN+rVV10", "program": "our DFT code", "energy_above_hull_meV_per_atom": 160, "magnetic_order": "ferromagnetic", "kind_of_order_is_decided_in_this_method": false}, "notes_on_the_results": {"notes": ["The remaining notes are on the crystal's structure and ground state.", "Its volume ends 6% smaller than in the measured structure from which it began. The calculation leaves out thermal and zero-point expansion.", "The magnetic order is undecided, since the lowest states are too close to rank with confidence. The spins lie 8.2 Å or more apart and hardly couple, so they would be paramagnetic at all but the lowest temperatures.", "The gap depends on the order: in r²SCAN+rVV10 and on the same k-points, another state, with opposed spins and no net moment, has a gap that is 0.06 eV wider."]}, "run_times": {"this_property": ["Our DFT code, r²SCAN+rVV10 single point with density of states (69 atoms, 48 k-points, 294-point k-mesh for the density of states, spin-polarised): 7.4 min on 16 vCPUs (AMD EPYC)."]}}